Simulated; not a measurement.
{"formula": "Ba3ZnGa3", "space_group": "C2/m", "property": "electric field gradients and quadrupole couplings", "method": {"name": "r²SCAN", "program": "dft", "known_error": "In our tests on 74 crystals, none a known magnet or with a U, 83 quadrupole couplings lay typically 10% from the measured ones, but small ones can be far off, and in four salts with nearly degenerate d orbitals Fe's Mössbauer splittings were mostly 1.6 to 3 times too large."}, "notes": ["The gradients are for atoms at rest. Vzz is the tensor's principal value of largest size. A coupling is the size of eQVzz/h, for the isotope's tabulated quadrupole moment Q (Stone, IAEA, INDC(NDS)-0833, 2021). A site's number counts its element's sites in the structure's order.", "The gradients are those of the magnetic state, whose order, uneven filling of the orbitals or slight distortion can give a site a gradient or an asymmetry that the structure's symmetry forbids. Where it makes a site's atoms differ, the largest is given. An NQR line leaves out the hyperfine field of that order, which would split it."], "caution": "Some of these results are doubtful; see the notes after them.", "values": {"sites": {"Ba1": {"Vzz_1e21_V_per_m2": 6.91, "asymmetry": 0.21, "isotope": "137Ba", "quadrupole_coupling_size_MHz": 39.4, "highest_NQR_line_MHz": 19.8}, "Ba2": {"Vzz_1e21_V_per_m2": 2.08, "asymmetry": 0.4, "isotope": "137Ba", "quadrupole_coupling_size_MHz": 11.8, "highest_NQR_line_MHz": 6.08}, "Ba3": {"Vzz_1e21_V_per_m2": -5.06, "asymmetry": 0.32, "isotope": "137Ba", "quadrupole_coupling_size_MHz": 28.9, "highest_NQR_line_MHz": 14.7}, "Zn": {"Vzz_1e21_V_per_m2": -3.25, "asymmetry": 0.66, "isotope": "67Zn", "quadrupole_coupling_size_MHz": 9.59, "highest_NQR_line_MHz": 2.69}, "Ga1": {"Vzz_1e21_V_per_m2": -6.98, "asymmetry": 0.28, "Vzz_axis": "at 34° to its shortest bond (to Zn)", "isotope": "69Ga", "quadrupole_coupling_size_MHz": 28.9, "highest_NQR_line_MHz": 14.6}, "Ga2": {"Vzz_1e21_V_per_m2": 6.07, "asymmetry": 0.45, "Vzz_axis": "along b", "isotope": "69Ga", "quadrupole_coupling_size_MHz": 25.1, "highest_NQR_line_MHz": 13.0}, "Ga3": {"Vzz_1e21_V_per_m2": 6.66, "asymmetry": 0.09, "Vzz_axis": "along b", "isotope": "69Ga", "quadrupole_coupling_size_MHz": 27.6, "highest_NQR_line_MHz": 13.8}}}, "structure": {"cell": {"a": 13.016, "b": 4.464, "c": 16.196, "beta": 109.13}, "sites": [["Ba", "4i", 0.0137, 0, 0.3889], ["Ba", "4i", 0.1133, 0, 0.9242], ["Ba", "4i", 0.2393, 0, 0.2333], ["Zn", "4i", 0.2903, 0, 0.6159], ["Ga", "4i", 0.3056, 0, 0.4625], ["Ga", "4i", 0.4113, 0, 0.9226], ["Ga", "4i", 0.4622, 0, 0.771]], "relaxed_in": "r²SCAN", "starting_structure": "a calculated one from the Alexandria database"}, "ground_state": {"method": "r²SCAN", "program": "dft", "energy_above_hull_meV_per_atom": 53, "magnetic_order": "antiferromagnetic"}, "notes_on_the_results": {"notes": ["By Löwdin's projections, Ga1's p orbital along the axis of Vzz holds 0.99 electrons, and the two across it 0.77 each on average; Ga2's p orbital along the axis of Vzz holds 0.65 electrons, and the two across it 0.77 each on average; Ga3's p orbital along the axis of Vzz holds 0.65 electrons, and the two across it 0.85 each on average. These counts move charge from anions to cations, so they compare only between sites with like neighbours, and to about 0.03 electron. In our tests such counts followed large changes of a gradient, but not always those of about 10%.", "At Ba1, Ba2, Ba3 and Zn, a coarser mesh of k-points may change the gradient by up to a quarter, or by 0.04 × 10²¹ V/m² where it is small.", "The remaining notes are on the crystal's structure and ground state.", "Only some starts reach its moments, and DFT often gives such a metal moments that the real one lacks, so this one's may not be real."]}, "run_times": {"this_property": ["r²SCAN single point with electric field gradients, 2 runs (28 atoms, spin-polarised): 3.7 min (72 k-points) and 6.7 min (140 k-points) on 16 vCPUs (AMD EPYC).", "r²SCAN single point (28 atoms, 120 k-points, spin-polarised): 9.2 min on 16 vCPUs (AMD EPYC).", "Together these used 5.2 vCPU-hours."]}}